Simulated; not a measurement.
{"formula": "Ca3Mn2N4", "space_group": "C2/m", "property": "relaxed structure and formation energy", "method": {"name": "r²SCAN", "program": "dft", "known_error": "On magnetic metals in our tests, it missed measured formation enthalpies by 0.08 eV per atom and volumes by 2% on average. Its competing phases and elements may have used any of our builds. Put on one zero, their energies agreed within 0.13 meV per atom in nine of ten, but about one magnetic run in fifty ended in another state."}, "notes": ["A learned potential took the relaxation's first steps, and DFT finished it. No distortion of lower symmetry was looked for, except any that an order of spins or orbitals brings, so the crystal may be unstable against one.", "The hull is built from a list of measured and predicted phases of these elements, in the same method. Most of those were relaxed by a learned potential and then loosely by DFT, which in a few left the potential's cell as it was.", "In our tests the cohesive energies of 22 transition metals missed by 0.4 eV per atom on average, and a compound carries its elements' errors in proportion.", "The states at the Fermi level are averaged over about 0.1 eV.", "A label such as Ca1 counts that element's sites, in the structure's order.", "The formation energy is relative to fcc Ca, antiferromagnetic δ-Mn (lower in r²SCAN than its usual form) and N₂ molecules.", "r²SCAN can give a metal moments that are too large, or that the real one lacks, and can choose the wrong order."], "caution": "Some of these results are doubtful; see the notes after them.", "values": {"formation_energy_eV_per_atom": -0.917, "energy_above_hull_meV_per_atom": 44, "cohesive_energy_eV_per_atom": 4.46, "band_gap_eV": 0.0, "states_at_fermi_level_per_eV_per_atom": 0.31, "unenhanced_sommerfeld_coefficient_mJ_per_K2_per_mol_of_atoms": 0.73, "density_g_per_cm3": 3.73, "volume_Å3_per_atom": 14.14, "magnetic_order": "antiferromagnetic", "kind_of_order_is_decided_in_this_method": true, "net_moment_μB_per_formula_unit": 0.0, "dimensions_of_bonding": 3, "is_polar": false, "nearest_neighbours_Å": {"Mn–N": 1.89, "Ca–N": 2.39}, "neighbours": {"Ca1": "6 N (2 at 2.40 and 4 at 2.46 Å) [CaN₆ octahedron, angles 79 to 101°]", "Ca2": "5 N (2 at 2.39, 1 at 2.54 and 2 at 2.63 Å) [CaN₅ square pyramid]", "Mn": "4 N (1 at 1.89, 1 at 1.93 and 2 at 2.03 Å) and 2 Mn at 2.70 Å [MnN₄, with angles of 94, 105, 114 and 144°]", "N1": "3 Mn (1 at 1.93 and 2 at 2.03 Å) and 3 Ca (1 at 2.40 and 2 at 2.63 Å)", "N2": "1 Mn at 1.89 Å and 5 Ca (2 at 2.39, 2 at 2.46 and 1 at 2.54 Å)"}, "shortest_distances_of_other_pairs_Å": {"Ca–Mn": 3.01, "Ca–Ca": 3.33}, "lowest_mixture_of_other_formulas": [{"formula": "Ca3MnN3", "space_group": "Cmcm", "share_of_atoms": 0.583, "formation_energy_eV_per_atom": -1.044, "structure_is_from": "the Materials Project"}, {"formula": "CaMn4N4", "space_group": "I4/m", "share_of_atoms": 0.25, "formation_energy_eV_per_atom": -0.755, "structure_is_from": "our own calculations"}, {"formula": "Ca2MnN3", "space_group": "P-1", "share_of_atoms": 0.167, "formation_energy_eV_per_atom": -0.981, "structure_is_by_analogy": true}], "energy_above_that_mixture_meV_per_atom": 44}, "structure": {"cell": {"a": 11.192, "b": 3.403, "c": 8.884, "beta": 131.2}, "sites": [["Ca", "2a", 0, 0, 0], ["Ca", "4i", 0.3907, 0, 0.2148], ["Mn", "4i", 0.2707, 0, 0.6335], ["N", "4i", 0.12, 0, 0.3449], ["N", "4i", 0.2919, 0, 0.8627]], "relaxed_in": "r²SCAN", "before_relaxation": {"source": "a calculated one from the Alexandria database", "space_group": "C2/m", "cell": {"a": 11.073, "b": 3.334, "c": 8.485, "beta": 129.18}, "sites": [["Ca", "2a", 0, 0, 0], ["Ca", "4i", 0.3924, 0, 0.2288], ["Mn", "4i", 0.2793, 0, 0.6257], ["N", "4i", 0.1115, 0, 0.3474], ["N", "4i", 0.2919, 0, 0.8518]]}}, "notes_on_the_results": {"notes": ["Through its 6 N, Ca1 shares edges with 8 Ca and 4 Mn, and corners with 4 Ca (Ca–N–Ca 171°) and 2 Mn. Through its 5 N, Ca2 shares edges with 7 Ca and 1 Mn, and corners with 2 Ca (Ca–N–Ca 171°) and 7 Mn. Through its 4 N, Mn shares edges with 3 Ca and 2 Mn, and corners with 8 Ca and 2 Mn (Mn–N–Mn 114°).", "Another structure of this formula, one from the Materials Project in space group C2/c, lies 26 meV per atom above the crystal.", "Without a U, r²SCAN may turn an insulating nitride with moments into a metal: in our tests HSE06 opened a gap of over 0.3 eV in 12 of 40 such metals."]}, "run_times": {"relaxation_and_ground_state": ["The learned potential PET-OMat, first guess at the structure, which DFT may not use (9 atoms): 10 s on 4 vCPUs (AMD EPYC).", "r²SCAN single point, 2 runs (9 atoms): 11 s (300 k-points, light settings) and 12 s (81 k-points, spin-polarised) on 4 vCPUs (AMD EPYC).", "r²SCAN single point, 40 runs (spin-polarised): from 7 s (9 atoms, 288 k-points, light settings) to 40 s (18 atoms, 450 k-points) on 16 vCPUs (AMD EPYC), summing to 9.6 min.", "r²SCAN relaxation, 8 runs (spin-polarised): from 19 s (9 atoms, 375 k-points, 6 steps) to 3.8 min (36 atoms, 90 k-points, 14 steps) on 16 vCPUs (AMD EPYC), summing to 7.5 min.", "r²SCAN single point with band energies (18 atoms, 450 k-points, bands at 241 k-points, spin-polarised): 67 s on 16 vCPUs (AMD EPYC).", "Together these used 4.9 vCPU-hours."]}}